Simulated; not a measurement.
{"formula": "Sr2CaIrO6", "space_group": "I4/m", "property": "magnetocrystalline anisotropy and orbital moments", "method": {"name": "r²SCAN with spin–orbit coupling, in the projected form, by second variation", "program": "dft", "known_error": "Our tests hardly cover such a crystal, and so don't give its error. r²SCAN has no unique form for spins that can tilt. On 60 random magnets with small cells, in the DFT code but with older PAW data and coarser k-meshes, the spin–orbit part in its multicollinear form, which we trust less, differed from the projected form's by a median of 21%, and had the other sign for 6. In the projected form, second variation came within 10% of self-consistent runs for 56 of the 58 of those that had both."}, "notes": ["These values belong to the calculated collinear order, which may well not be the real one, and another order would have others.", "With 4d and 5d ions we have set three insulators against measurements, whose sizes are uncertain by a factor of two or three. For SrRu₂O₆ and NaOsO₃ r²SCAN gave the measured easy axis, but a smaller size, by up to about five times, or fifteen with canting left out. For (NH₄)₂ReF₆, with rubidium standing in for its ammonium, it gave about twice the size that a powder's susceptibility suggests, and the other sign.", "The anisotropy is for 0 K, and includes the dipolar energy. We haven't tested the orbital moments against measurements.", "An element's sites are numbered as they come in the structure.", "The remaining notes are on the crystal's structure and ground state.", "The magnetic orders were compared without spin–orbit coupling, which is strong on Ir, and can change which is lowest.", "r²SCAN can choose the wrong magnetic order, or give one to a crystal that really has none."], "caution": "Some of these results are doubtful; see the notes after them.", "values": {"anisotropy_constant_MJ_per_m3": -0.49, "anisotropy_energy_meV_per_magnetic_atom": -0.42, "easy_plane_at_right_angles_to": "c", "direction_is_clear_of_the_known_error": null, "orbital_moments_μB": {"spins along c": {"Ir": -0.024, "O1": -0.014, "O2": 0.025}, "spins along a": {"Ir": -0.023, "O1": 0.024, "O2": 0.004}}}, "structure": {"cell": {"a": 5.744, "c": 8.324}, "sites": [["Sr", "4d", 0, 0.5, 0.25], ["Ca", "2a", 0, 0, 0], ["Ir", "2b", 0, 0, 0.5], ["O", "4e", 0, 0, 0.2684], ["O", "8h", 0.2105, 0.3319, 0]], "relaxed_in": "r²SCAN", "starting_structure": "a calculated one from the Open Quantum Materials Database"}, "ground_state": {"method": "r²SCAN", "program": "dft", "energy_above_hull_meV_per_atom": 13, "magnetic_order": "antiferromagnetic"}, "notes_on_the_results": {"notes": ["In the calculated order, spins are parallel out to 5.74 Å, and opposed in all of the Ir–Ir pairs at 5.82 Å and in none at 8.12 Å. The real crystal's pattern can be another.", "These values may be far off, even in sign, since it is an insulator whose Ir has a d orbital of the minority spin that is 51% full.", "Spin–orbit coupling is added to the collinear state by second variation. In r²SCAN the spin moments within atomic spheres are Ir ±1.18, O1 ±0.14, O2 ±0.17 μB. Without spin–orbit coupling, and on a rough k-mesh, the gap is about 0.6 eV.", "The spins come out lying in the plane at right angles to c. Along c they cost 0.42 meV per magnetic atom more, so K = −0.49 MJ/m³.", "In meV per magnetic atom, the energy along a less that along c is made of −0.41 from spin–orbit coupling in second variation and −0.01 from the dipolar fields between the atoms (without a sample's shape). Half the change in each element's spin–orbit energy is Sr +0.02, Ca +0.00, Ir −2.04, O +0.04. That splits what two elements cause together equally between them, and would add up to the first part if second order were exact. Here the shares add up to −1.99, which is far from it, so they are at best a rough guide to which element causes the anisotropy.", "Orbital moments are means over a site's atoms, projected on orthogonalised (Löwdin) atomic orbitals, in second variation, and positive where parallel to the atom's spin.", "The elements' parts add up to far more than the first part, as second order isn't enough, so second variation may be far off a self-consistent result.", "The dipolar part is summed over the spin density of the run without spin–orbit coupling. It leaves out each atom's field on itself, taking an atom to be all the points that lie nearest to it.", "In its projected form, r²SCAN sees the spin density only along the direction that is being tested, so a tilt of the spins away from that direction has no exchange field.", "By the DFT code's own check, second variation's spin–orbit part may be off even in sign, through terms of higher order in the coupling or too coarse a k-mesh.", "The finest k-mesh has 512 points, with a smearing of 0.05 eV. The directions are compared by their free energies at that smearing. The PAW data and the cutoff, of 627 eV, are the defaults of the DFT code.", "The remaining notes are on the crystal's structure and ground state.", "The crystal lies 13 meV per atom above another structure of this formula, one from the Materials Project in space group P2_1/c.", "Without a U, the gap in r²SCAN of a compound with moments on an open d shell can be several times too narrow."]}, "run_times": {"this_property": ["r²SCAN single point (20 atoms, 64 k-points, spin-polarised): 22 s on 4 vCPUs (Intel Xeon).", "NumPy and SciPy, dipolar sum over the spin density: 12 s on 4 vCPUs (Intel Xeon).", "r²SCAN single point with force-theorem magnetic anisotropy, continued from the converged state, 2 runs (20 atoms, 64 k-points, spin-polarised): 1.8 min and 5.0 min (512-point k-mesh for the non-self-consistent bands) on 4 vCPUs (Intel Xeon).", "Together these used 30 vCPU-minutes."]}}